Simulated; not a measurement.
{"formula": "Mo2Ni3Si", "space_group": "Amm2", "property": "electric field gradients and quadrupole couplings", "method": {"name": "r²SCAN", "program": "our DFT code", "known_error": "In our tests on 74 crystals, none a known magnet or with a U, 83 quadrupole couplings lay typically 10% from the measured ones, but small ones can be far off, and in four salts with nearly degenerate d orbitals Fe's Mössbauer splittings were mostly 1.6 to 3 times too large."}, "notes": ["The gradients are for atoms at rest. Vzz is the tensor's principal value of largest size. A coupling is the size of eQVzz/h, for the isotope's tabulated quadrupole moment Q (Stone, IAEA, INDC(NDS)-0833, 2021). A site's number counts its element's sites in the structure's order.", "The gradient at Ni1, Ni2, Ni3 and Ni4 is less sure than the known error says. In our repeats of gradients over 0.3 × 10²¹ V/m² that passed our other checks, our DFT code's and VASP's sizes differed by over a quarter at 17 of 48 sites of Ni and 12 of 44 of Ir, against 4% of all others.", "The gradients are those of the magnetic state, whose order, uneven filling of the orbitals or slight distortion can give a site a gradient or an asymmetry that the structure's symmetry forbids. Where it makes a site's atoms differ, the largest is given. An NQR line leaves out the hyperfine field of that order, which would split it."], "caution": "Some of these results are doubtful; see the notes after them.", "structure": {"cell": {"a": 7.546, "b": 4.746, "c": 8.071}, "sites": [["Mo", "4c", 0.183, 0, 0], ["Mo", "4c", 0.3113, 0, 0.3288], ["Ni", "2a", 0, 0, 0.4955], ["Ni", "2b", 0.5, 0, 0.8481], ["Ni", "4c", 0.2586, 0, 0.6595], ["Ni", "4d", 0, 0.2469, 0.2494], ["Si", "4e", 0.5, 0.2471, 0.0848]], "relaxed_in": "r²SCAN", "starting_structure": "a calculated one from the Materials Project"}, "values": {"sites": {"Mo1": {"Vzz_1e21_V_per_m2": -1.87, "asymmetry": 0.2, "Vzz_axis": "at 35° to its shortest bond (to Ni)", "isotope": "95Mo", "quadrupole_coupling_size_MHz": 0.994, "highest_NQR_line_MHz": 0.296}, "Mo2": {"Vzz_1e21_V_per_m2": -2.15, "asymmetry": 0.28, "Vzz_axis": "towards a neighbouring Ni", "isotope": "95Mo", "quadrupole_coupling_size_MHz": 1.14, "highest_NQR_line_MHz": 0.337}, "Ni1": {"Vzz_1e21_V_per_m2": 1.68, "asymmetry": 0.47, "isotope": "61Ni", "quadrupole_coupling_size_MHz": 6.56, "highest_NQR_line_MHz": 3.4}, "Ni2": {"Vzz_1e21_V_per_m2": -4.65, "asymmetry": 0.32, "isotope": "61Ni", "quadrupole_coupling_size_MHz": 18.2, "highest_NQR_line_MHz": 9.26}, "Ni3": {"Vzz_1e21_V_per_m2": -1.9, "asymmetry": 0.45, "isotope": "61Ni", "quadrupole_coupling_size_MHz": 7.44, "highest_NQR_line_MHz": 3.84}, "Ni4": {"Vzz_1e21_V_per_m2": 1.92, "asymmetry": 0.67, "isotope": "61Ni", "quadrupole_coupling_size_MHz": 7.53, "highest_NQR_line_MHz": 4.03}, "Si": {"Vzz_1e21_V_per_m2": 2.22, "asymmetry": 0.14}}}, "ground_state": {"method": "r²SCAN", "program": "our DFT code", "energy_above_hull_meV_per_atom": 91, "magnetic_order": "ferromagnetic", "kind_of_order_is_decided_in_this_method": false}, "notes_on_the_results": {"notes": ["By Löwdin's projections, Mo1's d orbitals hold 5.38 electrons, and dxy + dx²−y² − (dxz + dyz)/2 − dz² is −0.03, with z along the axis of Vzz; Mo2's d orbitals hold 5.43 electrons, and dxy + dx²−y² − (dxz + dyz)/2 − dz² is −0.03, with z along the axis of Vzz. These counts move charge from anions to cations, so they compare only between sites with like neighbours, and to about 0.03 electron. A positive imbalance makes Vzz more positive, but uneven p orbitals, which aren't counted, often outweigh it.", "At Ni1, Ni2, Ni3, Ni4 and Si, a coarser mesh of k-points may change the gradient by up to a quarter, or by 0.04 × 10²¹ V/m² where it is small.", "The remaining notes are on the crystal's structure and ground state.", "The crystal lies 91 meV per atom above another structure of this formula, one from our own calculations in space group R-3m.", "The magnetic order is undecided, since the lowest states are too close to rank with confidence. DFT often gives a metal weak moments that the real one lacks, so this one's may not be real."]}, "run_times": {"this_property": ["Our DFT code, r²SCAN single point with electric field gradients, 2 runs (12 atoms, spin-polarised): 2.1 min (576 k-points) and 4.5 min (1,372 k-points) on 16 vCPUs (Intel Xeon).", "Our DFT code, r²SCAN single point (12 atoms, 576 k-points, spin-polarised): 1.7 min on 16 vCPUs (AMD EPYC).", "Together these used 2.2 vCPU-hours."]}}